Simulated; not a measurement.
{"formula": "HgInCl", "space_group": "I4/mmm", "property": "band gap", "method": {"name": "HSE06, without phonons or spin–orbit coupling, but for the values that name the coupling", "program": "dft", "known_error": "In our tests HSE06 closed several narrow gaps, of up to 0.3 eV, and an optical one of 0.75 eV. A zero can also be false where the real crystal has a lower symmetry."}, "notes": ["The calculation keeps the crystal's symmetry, so it could miss a gap that needs orbitals or charges to order, or atoms to pair."], "structure": {"cell": {"a": 4.298, "c": 17.833}, "sites": [["Hg", "4c", 0, 0.5, 0], ["In", "4e", 0, 0, 0.1526], ["Cl", "4e", 0, 0, 0.3112]], "relaxed_in": "r²SCAN+rVV10", "starting_structure": "a calculated one from the Alexandria database"}, "values": {"band_gap_eV": 0.0, "band_gap_with_spin_orbit_eV": 0.0}, "ground_state": {"method": "r²SCAN+rVV10", "program": "dft", "energy_above_hull_meV_per_atom": 33, "band_gap_eV": 0.0, "band_gap_with_spin_orbit_eV": 0.0, "magnetic_order": "none"}, "notes_on_the_results": {"notes": ["When HSE06 is made self-consistent with spin–orbit coupling, there is still no gap.", "The remaining notes are on the crystal's structure and ground state.", "The crystal's relaxation began in space group C2/m with 6 atoms in the primitive cell, and ended within 0.03 Å of the higher symmetry of space group I4/mmm."]}, "run_times": {"this_property": ["HSE06 single point with band energies (6 atoms, 120 k-points, bands at 2 k-points): 14 s on 16 vCPUs (AMD EPYC).", "r²SCAN+SOC single point with band energies (6 atoms, 192 k-points, with a search for the band edges over many further k-points): 15 s on 16 vCPUs (AMD EPYC).", "HSE06+SOC single point with band energies (6 atoms, 120 k-points, bands at 1 k-point): 2.7 min on 16 vCPUs (AMD EPYC).", "r²SCAN single point, 2 runs (6 atoms): 5 s (60 k-points) and 47 s (576 k-points) on 4 vCPUs (Intel Xeon).", "r²SCAN single point with band energies (6 atoms, 243 k-points, bands at 375 k-points): 9 s on 16 vCPUs (AMD EPYC).", "Together these used 57 vCPU-minutes."]}}